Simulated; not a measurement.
{"material": "NbO on In₂AsP(110)", "family": "metallic compounds on III–V and II–VI semiconductors", "design": {"semiconductor": "In2AsP", "face": "(110)", "contact": "NbO"}, "name": "NbO on In₂AsP(110)", "semiconductor": "In2AsP", "semiconductor_face": "(110)", "contact": "NbO", "contact_structure": "relaxed from COD 1010410", "contact_space_group": "Pm-3m", "spin": "none, so any magnetic order is left out", "terminating_element": null, "segregated_element": null, "method": "Periodic cells of alternating semiconductor and contact, each with two interfaces and its own orientation of the contact, which takes the strain. The learned potential PET-MAD chose each cell's endings and arrangement. Our DFT code then relaxed all but the semiconductor's middle in r²SCAN (PAW, 480 eV). A barrier joins r²SCAN's Fermi level to the bulk's HSE06 band edges through the electrostatic potential in that middle, with spin–orbit coupling in the valence edge. It and the interface energy are means of the cell's two interfaces. The interface energy is against the bulk semiconductor and the strained contact, whose strain energy is the learned potential's, at the chemical potentials given, which are in the middle of any range that is left free, and against the pure element for any added atoms. That with no reservoir has each cell at the potentials that favour it least, of those that the two crystals allow with the difference between the two mixed elements held as given. A relaxation has settled once its forces are under 0.12 eV/Å and the next step promises under 0.03 eV, or once they are under 0.35 eV/Å and two steps have gained under 0.03 eV.", "check_against_measurements": {"summary": "This method failed its comparison with measurements on such contacts. Against 47 published barriers of cleanly laid contacts on III–V crystals, nearly all pure metals and two on an antimony-covered face, it was 0.30 eV off (root mean square), and 0.19 eV too low on average. The difference between two contacts on one crystal was 0.22 eV off, which is worse than the 0.17 eV of predicting none, though the difference between two semiconductors under one metal did beat that. These compounds, the ordered alloys and interface energies are unchecked. So these values are this method's, and aren't known to be a real contact's.", "properties": {}}, "notes": ["arsenic's chemical potential is against its layers as r²SCAN relaxed them, which lie much further apart than in grey arsenic", "every interface is clean and at 0 K; the search lets the outer 3 to 4 Å of each crystal mix, which for a reactive metal can take up most or all of the contact, as that may be only 11 Å thick", "the search is short and can miss the lowest arrangement, and the barriers have no image lowering or band bending", "the k-mesh is shifted to leave out the zone's centre, so states at a band's very edge aren't sampled; a negative barrier means that the Fermi level lies in the band, and its size is rough", "VASP supplied the band edges' small steps from the k-mesh to the true extrema, and the spin–orbit shift", "the two mixed elements' chemical potentials differ as the energies of formation of InAs and InP do, or as nearly as the contact allows", "In₂AsP is an ordered crystal, which stands for the alloy with equal parts"], "caution": "Some of these results are doubtful; see the notes after them.", "electron_barrier_eV": -0.57, "hole_barrier_eV": 1.32, "hse06_band_gap_eV": 0.75, "interface_energy_J_per_m2": -0.4, "interface_energy_with_no_reservoir_J_per_m2": 1.34, "values_are": "means over the cells", "cells_without_a_result": 0, "barrier_standard_error_eV": 0.14, "barrier_standard_error_is": "from the 0.14 eV by which such a contact's cells usually scatter", "chemical_potentials_against_the_elements_eV": {"In": -0.37, "As": -0.39, "P": -0.37, "Nb": -2.22, "O": -2.22}, "cells": [{"contact_face": "(110)", "contact_strains_percent": [0.7, 0.6], "area_angstrom2": 51.0, "formula": "As12In26Nb26O31P14", "electron_barrier_eV": -0.57, "hole_barrier_eV": 1.32, "interface_energy_J_per_m2": -0.4, "rough_electron_barriers_at_the_semiconductors_upper_and_lower_faces_from_the_field_in_its_middle_eV": [-0.63, -0.5], "k_mesh": [4, 4, 1], "largest_force_eV_per_angstrom": 0.119, "relaxation_settled": true, "thickest_mixed_layer_angstrom": 0.0, "contact_atoms": 57, "contact_atoms_over_3.6_angstrom_from_the_semiconductors": 41, "structure_from_the_learned_potential": {"lattice_angstrom": [[4.248, 6.001, 0.0], [-4.248, 6.001, 0.0], [-0.013, -2.938, 41.916]], "species": ["O", "O", "Nb", "Nb", "Nb", "Nb", "O", "O", "Nb", "Nb", "O", "O", "O", "O", "P", "P", "In", "In", "In", "In", "As", "As", "P", "P", "In", "In", "As", "As", "In", "In", "In", "P", "In", "P", "As", "As", "In", "In", "In", "P", "In", "P", "As", "As", "In", "In", "In", "P", "In", "P", "In", "In", "As", "As", "P", "P", "In", "In", "In", "In", "As", "As", "In", "In", "P", "P", "O", "O", "O", "O", "Nb", "Nb", "Nb", "Nb", "O", "O", "O", "O", "O", "O", "O", "Nb", "Nb", "Nb", "Nb", "O", "O", "Nb", "Nb", "Nb", "Nb", "O", "O", "O", "O", "Nb", "Nb", "O", "O", "Nb", "Nb", "Nb", "Nb", "O", "O", "O", "O", "Nb", "Nb"], "cartesian_positions_angstrom": [[2.132, 7.537, -15.398], [-2.118, 7.536, -15.406], [0.008, 4.51, -15.343], [0.018, 10.511, -15.344], [2.138, 5.923, -13.991], [-2.11, 5.921, -13.977], [0.017, 3.062, -13.96], [0.01, 9.062, -13.96], [2.139, 3.151, -13.877], [-2.11, 3.15, -13.888], [0.011, 5.985, -13.891], [0.012, 11.986, -13.891], [-2.112, 4.571, -12.565], [2.137, 4.565, -12.567], [2.136, 7.586, -11.743], [-2.112, 7.586, -11.744], [0.012, 6.222, -11.446], [0.009, 0.22, -11.446], [-2.114, 8.974, -9.57], [2.133, 8.975, -9.573], [0.01, 10.488, -9.533], [0.01, 4.487, -9.534], [2.128, 7.512, -7.462], [-2.12, 7.511, -7.461], [0.002, 0.066, -7.398], [0.004, 6.066, -7.398], [0.0, 10.502, -5.309], [0.0, 4.501, -5.309], [-2.124, 8.954, -5.309], [2.124, 8.954, -5.309], [0.0, 0.047, -3.186], [-2.124, 7.501, -3.186], [0.0, 6.048, -3.186], [2.124, 7.501, -3.186], [0.0, 10.502, -1.062], [0.0, 4.501, -1.062], [-2.124, 8.954, -1.062], [2.124, 8.954, -1.062], [0.0, 0.047, 1.062], [-2.124, 7.501, 1.062], [0.0, 6.048, 1.062], [2.124, 7.501, 1.062], [0.0, 10.502, 3.186], [0.0, 4.501, 3.186], [-2.124, 8.954, 3.186], [2.124, 8.954, 3.186], [0.0, 0.047, 5.309], [-2.124, 7.501, 5.309], [0.0, 6.048, 5.309], [2.124, 7.501, 5.309], [2.12, 8.961, 7.41], [-2.128, 8.958, 7.414], [-0.004, 10.503, 7.447], [-0.002, 4.502, 7.446], [2.116, 7.505, 9.534], [-2.133, 7.499, 9.542], [-0.007, 6.053, 9.56], [-0.012, 0.052, 9.561], [-2.139, 8.966, 11.634], [2.11, 8.976, 11.624], [-0.01, 4.488, 11.706], [-0.017, 10.487, 11.708], [-0.014, 6.266, 13.606], [-0.006, 0.261, 13.609], [2.116, 7.578, 13.755], [-2.132, 7.632, 13.816], [-0.285, 5.896, 15.832], [-3.988, 5.898, 15.835], [-0.273, 3.168, 15.997], [0.252, 9.17, 16.004], [2.113, 8.688, 16.172], [-2.134, 6.428, 16.2], [-0.303, 4.556, 17.336], [0.276, 10.559, 17.34], [-2.14, 7.67, 17.65], [2.114, 7.491, 17.653], [2.124, 4.592, 17.729], [-0.006, 3.124, 19.026], [-0.013, 9.121, 19.031], [-0.003, 6.062, 19.028], [-0.017, 0.063, 19.031], [-2.13, 6.039, 18.986], [2.116, 6.164, 19.146], [-2.133, 3.14, 18.992], [2.116, 3.004, 19.14], [-2.139, 4.594, 20.549], [2.11, 4.586, 20.554], [-0.002, 1.587, 20.515], [-0.011, 7.586, 20.516], [-2.131, 3.129, 22.089], [2.118, 3.054, 21.982], [-0.001, 0.101, 22.031], [-0.012, 6.101, 22.031], [-0.005, 9.088, 22.022], [-0.013, 3.086, 22.024], [-2.13, 6.041, 22.103], [2.118, 6.107, 22.002], [2.114, 7.584, 23.53], [-2.135, 7.598, 23.531], [0.075, 10.592, 23.521], [-0.081, 4.591, 23.521], [2.121, 6.09, 25.072], [-2.127, 6.046, 25.013], [-0.005, 9.077, 24.962], [-0.002, 3.076, 24.961], [-0.003, 6.104, 24.97], [-0.007, 0.104, 24.971], [-2.127, 3.117, 25.01], [2.122, 3.081, 25.061]]}, "structure_relaxed_in_r2scan": {"lattice_angstrom": [[4.248, 6.001, 0.0], [-4.248, 6.001, 0.0], [-0.002, -3.013, 41.844]], "species": ["O", "O", "Nb", "Nb", "Nb", "Nb", "O", "O", "Nb", "Nb", "O", "O", "O", "O", "P", "P", "In", "In", "In", "In", "As", "As", "P", "P", "In", "In", "As", "As", "In", "In", "In", "P", "In", "P", "As", "As", "In", "In", "In", "P", "In", "P", "As", "As", "In", "In", "In", "P", "In", "P", "In", "In", "As", "As", "P", "P", "In", "In", "In", "In", "As", "As", "In", "In", "P", "P", "O", "O", "O", "O", "Nb", "Nb", "Nb", "Nb", "O", "O", "O", "O", "O", "O", "O", "Nb", "Nb", "Nb", "Nb", "O", "O", "Nb", "Nb", "Nb", "Nb", "O", "O", "O", "O", "Nb", "Nb", "O", "O", "Nb", "Nb", "Nb", "Nb", "O", "O", "O", "O", "Nb", "Nb"], "cartesian_positions_angstrom": [[2.122, 7.527, -15.367], [-2.126, 7.53, -15.384], [-0.005, 4.525, -15.314], [0.001, 10.526, -15.314], [2.123, 5.909, -13.942], [-2.125, 5.918, -13.934], [-0.002, 3.054, -13.932], [-0.001, 9.055, -13.932], [2.123, 3.138, -13.876], [-2.125, 3.142, -13.881], [0.0, 5.974, -13.853], [-0.003, 11.975, -13.853], [-2.126, 4.562, -12.514], [2.122, 4.556, -12.511], [2.124, 7.578, -11.73], [-2.124, 7.581, -11.73], [0.002, 6.167, -11.49], [-0.002, 0.166, -11.49], [-2.125, 8.97, -9.58], [2.123, 8.972, -9.586], [-0.001, 10.486, -9.528], [-0.001, 4.486, -9.527], [2.123, 7.515, -7.441], [-2.124, 7.513, -7.438], [-0.001, 0.057, -7.421], [0.0, 6.058, -7.421], [0.0, 10.502, -5.309], [0.0, 4.501, -5.309], [-2.124, 8.954, -5.309], [2.124, 8.954, -5.309], [0.0, 0.047, -3.186], [-2.124, 7.501, -3.186], [0.0, 6.048, -3.186], [2.124, 7.501, -3.186], [0.0, 10.502, -1.062], [0.0, 4.501, -1.062], [-2.124, 8.954, -1.062], [2.124, 8.954, -1.062], [0.0, 0.047, 1.062], [-2.124, 7.501, 1.062], [0.0, 6.048, 1.062], [2.124, 7.501, 1.062], [0.0, 10.502, 3.186], [0.0, 4.501, 3.186], [-2.124, 8.954, 3.186], [2.124, 8.954, 3.186], [0.0, 0.047, 5.309], [-2.124, 7.501, 5.309], [0.0, 6.048, 5.309], [2.124, 7.501, 5.309], [2.123, 8.966, 7.41], [-2.125, 8.947, 7.433], [-0.006, 10.51, 7.439], [0.005, 4.51, 7.44], [2.123, 7.525, 9.531], [-2.125, 7.504, 9.565], [0.007, 6.054, 9.57], [-0.009, 0.053, 9.57], [-2.126, 8.934, 11.697], [2.122, 9.043, 11.585], [0.028, 4.518, 11.707], [-0.031, 10.518, 11.707], [-0.018, 6.274, 13.65], [0.013, 0.273, 13.65], [2.122, 7.619, 13.695], [-2.127, 7.671, 13.904], [-0.243, 5.798, 15.767], [-4.011, 5.798, 15.767], [-0.279, 3.031, 16.133], [0.276, 9.033, 16.134], [2.122, 8.549, 16.104], [-2.127, 6.297, 16.253], [-0.22, 4.533, 17.342], [0.212, 10.534, 17.342], [-2.127, 7.615, 17.629], [2.121, 7.43, 17.639], [2.123, 4.531, 17.687], [-0.006, 3.033, 19.014], [-0.0, 9.034, 19.015], [0.013, 5.973, 19.033], [-0.02, -0.027, 19.034], [-2.127, 5.973, 19.004], [2.121, 6.103, 19.123], [-2.127, 3.022, 19.07], [2.121, 2.926, 19.1], [-2.128, 4.522, 20.542], [2.121, 4.515, 20.544], [-0.004, 1.518, 20.485], [-0.004, 7.519, 20.485], [-2.127, 3.011, 22.04], [2.121, 2.981, 21.982], [-0.008, 0.019, 22.0], [0.002, 6.019, 22.0], [-0.009, 9.017, 21.998], [0.003, 3.017, 21.999], [-2.127, 6.018, 22.047], [2.121, 6.049, 21.99], [2.12, 7.511, 23.509], [-2.128, 7.519, 23.51], [0.007, 10.519, 23.499], [-0.015, 4.518, 23.499], [2.121, 5.965, 25.0], [-2.127, 5.957, 24.96], [-0.005, 8.996, 24.952], [-0.001, 2.996, 24.951], [-0.001, 6.037, 24.952], [-0.005, 0.036, 24.952], [-2.127, 3.059, 24.964], [2.121, 3.051, 24.994]]}}], "notes_on_the_results": {"notes": ["at electron barriers under 0.10 eV the Fermi level is inside r²SCAN's own conduction band, whose electrons may hold the barrier up", "a negative interface energy may mean that the two crystals gain by reacting, or may come from where a free chemical potential was put in its range. The barrier is that of the arrangements found, and another search could give a different one", "the search could add or remove atoms at the chemical potentials given, as if from a reservoir, and the interface energy includes what that gained; had the two crystals been their only source, with pure elements left over or the alloy's proportions shifted, the same cells would give 1.34 J/m², or less if those elements reacted in turn"]}, "run_times": ["structure search with the learned potential PET-MAD, 3 runs (109 to 156 atoms): 743 to 1,273 s each on 16 vCPUs (AMD EPYC, Intel Xeon).", "r²SCAN relaxation in our DFT code (109 atoms): 245 s on 16 vCPUs (AMD EPYC).", "r²SCAN single point in our DFT code (109 atoms): 596 s on 16 vCPUs (AMD EPYC)."]}